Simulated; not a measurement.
{"formula": "C12H10ClN3O4", "space_group": "P-1", "property": "Bader charges", "method": {"name": "r²SCAN+rVV10, with Bader's analysis of the density", "program": "our DFT code", "known_error": "In our tests on over 100 crystals, our DFT code's and VASP's mean charges of an element differed by 0.01 e in the median, and by about 0.3 e at most, in perchlorates, where our DFT code's match a calculation with all the electrons."}, "notes": ["Sites are numbered by element in the order of the structure's list, and are given only where an element's atoms differ by 0.05 e or more.", "A Bader charge is not an oxidation state: in a salt it's usually smaller, and in an alloy it also counts how the atoms share the space.", "Our own script averages the atoms' charges, and gives any maximum of the density on a bond between two like atoms of a non-metal or metalloid to those atoms.", "The remaining notes are on the crystal's structure and ground state.", "In a crystal of molecules, the gap in r²SCAN+rVV10 was typically 35 to 45% narrower than by G₀W₀ in our tests."], "values": {"mean_charges_e": {"C": 0.29, "H": 0.25, "O": -0.87, "N": -0.76, "Cl": -0.21}, "charges_of_unlike_sites_e": {"C1": -0.01, "C2": -0.01, "C3": 0.0, "C4": 0.0, "C5": 0.0, "C6": 0.54, "C7": 0.01, "C8": 1.55, "C9": 0.4, "C10": 0.23, "C11": 0.03, "C12": 0.72, "H1": 0.11, "H2": 0.12, "H3": 0.08, "H4": 0.13, "H5": 0.1, "H6": 0.09, "H7": 0.63, "H8": 0.52, "H9": 0.14, "H10": 0.62, "O1": -1.23, "O2": -0.51, "O3": -1.26, "O4": -0.49, "N1": -1.35, "N2": 0.36, "N3": -1.31}, "mean_basin_volumes_Å3": {"C": 9.6, "H": 4.7, "O": 17.2, "N": 11.8, "Cl": 26.0}}, "structure": {"cell": {"a": 7.382, "b": 7.482, "c": 12.423, "alpha": 81.91, "beta": 87.57, "gamma": 59.63}, "sites": [["C", "2i", 0.086, 0.2224, 0.4662], ["C", "2i", 0.107, 0.209, 0.578], ["C", "2i", 0.1663, 0.1927, 0.0916], ["C", "2i", 0.2042, 0.2202, 0.9815], ["C", "2i", 0.181, 1.0084, 0.1418], ["C", "2i", 0.2261, 0.256, 0.4012], ["C", "2i", 0.2623, 0.2339, 0.6217], ["C", "2i", 0.2716, 0.2439, 0.7408], ["C", "2i", 0.2551, 0.0605, 0.9189], ["C", "2i", 0.2388, 0.8498, 0.0784], ["C", "2i", 0.2754, 0.8716, 0.9686], ["C", "2i", 0.3955, 0.2641, 0.5479], ["H", "2i", -0.0021, 0.8174, 0.3674], ["H", "2i", 0.0362, 0.7922, 0.57], ["H", "2i", 0.1236, 0.3201, 0.1378], ["H", "2i", 0.1931, 0.3647, 0.9445], ["H", "2i", 0.1483, 0.987, 0.2267], ["H", "2i", 0.2168, 0.2704, 0.3132], ["H", "2i", 0.2989, 0.6245, 0.7256], ["H", "2i", 0.2899, 0.9588, 0.7697], ["H", "2i", 0.3161, 0.7452, 0.9223], ["H", "2i", 0.4138, 0.7216, 0.6523], ["O", "2i", 0.2658, 0.3948, 0.7732], ["O", "2i", 0.1977, 0.6416, 0.2219], ["O", "2i", 0.2982, 0.7548, 0.7026], ["O", "2i", 0.3189, 0.5108, 0.0729], ["N", "2i", 0.2791, 0.0793, 0.8062], ["N", "2i", 0.2535, 0.654, 0.1277], ["N", "2i", 0.381, 0.2731, 0.4416], ["Cl", "2i", 0.4007, 0.7139, 0.4044]], "relaxed_in": "r²SCAN+rVV10", "starting_structure": "a measured one from the Crystallography Open Database"}, "ground_state": {"method": "r²SCAN+rVV10", "program": "our DFT code", "energy_above_hull_meV_per_atom": 347, "magnetic_order": "none"}, "notes_on_the_results": {"notes": ["The remaining notes are on the crystal's structure and ground state.", "Its volume ends 8% smaller than in the measured structure from which it began. The calculation leaves out thermal and zero-point expansion."]}, "run_times": {"this_property": ["Our DFT code, r²SCAN+rVV10 single point with Bader charges (60 atoms, 75 k-points): 73 s on 16 vCPUs (Intel Xeon)."]}}